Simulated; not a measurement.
{"material": "amorphous Al₅₄La₄₆ oxynitride with 14% N", "nominal_atomic_percent": {"Al": 22.48, "La": 19.15, "N": 8.17, "O": 50.19}, "how_its_cells_were_made": "The learned potential PET-MAD-S 1.6 cooled 6 melts of about 102 atoms (starting temperature 3700 to 4000 K) at 81 to 88 K/ps, with its pressure corrected to DFT's, to 45% of their starting temperature, and then to 300 K in a few ps. VASP, in r²SCAN+rVV10 without spin, then relaxed each glass's atoms and volume at 0 K. Springs kept the hot anions from pairing. So fast a quench leaves more disorder than a real glass has, and the composition may really crystallise or unmix.", "cell": "Number 3 of 6. One cell's values scatter about the glass's.", "atoms_in_the_cell": {"Al": 23, "La": 19, "N": 8, "O": 51}, "structure": {"method": "A learned potential's quench, last relaxed in r²SCAN+rVV10 by our DFT code.", "cubic_cell_side_angstrom": 11.46, "positions_angstrom": {"Al": [[8.96, 10.04, 1.42], [10.82, 5.78, 0.28], [6.76, 0.58, 4.58], [6.28, 8.97, 8.49], [2.27, 9.52, 8.54], [10.21, 2.86, 10.05], [9.2, 11.3, 10.35], [6.85, 6.09, 3.6], [11.25, 9.48, 3.07], [4.19, 8.64, 10.69], [6.36, 10.66, 11.22], [5.06, 7.4, 1.65], [6.14, 9.97, 2.3], [11.39, 0.08, 9.07], [2.83, 2.92, 2.44], [5.67, 1.51, 2.01], [0.14, 3.29, 3.52], [2.6, 0.98, 7.97], [6.88, 2.01, 10.65], [3.81, 0.09, 5.98], [7.44, 4.26, 9.58], [4.34, 3.58, 8.73], [8.8, 9.34, 8.15]], "La": [[1.44, 9.29, 5.58], [8.93, 3.04, 5.02], [7.19, 5.82, 6.58], [9.95, 6.5, 3.83], [1.65, 4.28, 10.57], [11.08, 1.02, 1.36], [4.78, 3.32, 5.11], [3.14, 10.7, 2.21], [10.46, 6.14, 8.1], [0.76, 8.72, 11.4], [1.01, 3.24, 7.01], [7.04, 1.15, 7.63], [4.99, 4.78, 0.28], [5.08, 8.5, 5.05], [3.2, 6.54, 7.69], [8.82, 9.74, 5.1], [8.59, 3.87, 1.4], [8.03, 7.29, 11.31], [2.24, 6.25, 3.26]], "N": [[10.58, 1.07, 10.39], [3.23, 10.75, 7.56], [10.81, 3.96, 11.42], [5.47, 11.32, 1.23], [0.73, 10.3, 1.79], [4.84, 8.79, 2.73], [6.01, 3.03, 9.33], [7.41, 0.31, 10.24]], "O": [[7.8, 8.43, 9.26], [7.03, 3.25, 6.38], [8.43, 2.92, 10.27], [4.23, 4.35, 7.14], [9.76, 10.72, 8.66], [1.35, 8.35, 7.56], [3.41, 10.45, 4.68], [7.25, 5.13, 11.09], [9.68, 9.83, 11.29], [0.24, 5.03, 3.45], [7.29, 9.48, 0.99], [3.01, 3.52, 0.8], [1.02, 6.33, 0.53], [9.01, 0.25, 1.79], [6.79, 10.43, 3.88], [3.82, 4.98, 9.74], [0.84, 0.99, 7.91], [10.97, 10.28, 4.63], [5.56, 5.65, 4.7], [6.37, 2.61, 0.79], [3.04, 1.67, 6.3], [6.55, 6.46, 1.94], [3.13, 8.23, 9.4], [2.98, 2.42, 8.94], [7.26, 10.07, 7.41], [5.49, 0.66, 5.81], [2.99, 4.05, 3.79], [9.54, 8.35, 6.93], [6.62, 1.91, 3.48], [9.49, 5.41, 5.97], [1.24, 2.24, 2.65], [9.56, 8.98, 2.7], [8.07, 4.81, 3.59], [5.3, 7.46, 11.34], [5.45, 9.71, 9.95], [1.07, 10.29, 9.59], [8.18, 5.42, 8.57], [9.54, 6.1, 1.46], [11.28, 2.88, 5.19], [0.5, 7.96, 3.71], [3.05, 7.46, 5.34], [10.04, 2.78, 2.84], [10.32, 6.87, 10.4], [10.69, 3.51, 8.5], [3.06, 9.28, 0.38], [5.55, 7.74, 7.46], [4.07, 1.72, 2.72], [7.56, 7.44, 4.58], [3.86, 6.15, 1.74], [1.27, 5.33, 8.15], [8.22, 0.68, 5.57]]}}, "density": {"method": "The volume that VASP's r²SCAN+rVV10 gave after the learned potential's quench.", "known_error": "It was 4% from the measured density (root mean square) in 45 oxide glasses and dense films.", "g_per_cm3": 4.62}, "thermal_conductivity": {"method": "Calculated by the harmonic theory of Allen and Feldman, in r²SCAN+rVV10 without spin, by our plane-wave PAW DFT code. That relaxed the cell's atoms again at its volume, to 0.003 eV/Å, and found its force constants by perturbation theory, at 500 eV and Γ. They were interpolated to 4×4×4 wavevectors, with the long-ranged forces of the Born charges. A mode's diffusivity sums its couplings to the others by the heat flux, and we gave that sum's delta function a Gaussian's standard deviation of 1.1 meV, which is four spacings of the lower half of the modes. The modes have Bose–Einstein statistics, and the structure is frozen at every temperature. Anharmonicity, the long free paths of sound waves, any electrons' heat and a film's interfaces are left out.", "known_error": "It usually reads low, and it failed its check on films. For about 55 bulk oxide glasses at room temperature, it gave a median 0.8 of the measured value, and 0.65 to 1.1 for eight in ten. About a quarter of those were measured as diffusivities, which we multiplied by our own heat capacities. For 19 oxide and nitride films the median was 0.8 too, but that range was 0.5 to 1.6, and it predicted the changes between one laboratory's films no better than assuming none. In–Zn and In–Ga–Zn oxides read 0.45 to 0.75, and no oxide of Hf or Zr could be checked. Other temperatures are nearly unchecked, and the cold values can be much lower still, as Si₃N₄'s was at 100 K.", "at_300_k_w_per_m_k": 0.727, "along_x_y_and_z_at_300_k_w_per_m_k": [0.84, 0.627, 0.713], "by_temperature_w_per_m_k": {"100 K": 0.365, "150 K": 0.506, "200 K": 0.606, "250 K": 0.676, "300 K": 0.727, "400 K": 0.79, "500 K": 0.826, "600 K": 0.847}}, "dielectric_response": {"method": "Perturbation theory in r²SCAN+rVV10 by our DFT code, on a shifted 2×2×2 mesh, with the ions' part from the harmonic modes at Γ. One soft mode can dominate that part in a cell.", "known_error": "These weren't themselves checked against measurements. In 356 oxide cells both constants were a median 2% above those of a method in VASP, whose static constant erred by about 25% against measured oxides. That one was 1.6 to 1.8 times too high for five of nine films with much La or Zr, and only 0.4 to 0.6 of the four highest measured constants, those of Nb₂O₅, SrTa₂O₆, LaLuO₃ and a bismuth borate.", "electronic_dielectric_constant": 3.6, "static_dielectric_constant": 17.6, "mean_born_charges_e": {"Al": 2.52, "La": 3.95, "N": -2.48, "O": -2.22}}, "run_times": ["r²SCAN+rVV10 relaxation, perturbation theory with a field and Allen–Feldman sums in our DFT code (101 atoms): 695 s on 16 vCPUs (AMD EPYC)."]}